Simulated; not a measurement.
{"formula": "Cu2CoGeSe4", "space_group": "I-4", "property": "orbital make-up of the electronic states", "method": {"name": "r²SCAN, with Löwdin's projections of the states", "program": "our DFT code", "known_error": "In our tests on 61 crystals, our DFT code and VASP agreed within 0.05 eV on a centre and 1 point on a share nine times in ten, but another choice of orbitals often changes a share by 10 to 60% of itself, and typically moves a centre by 0.1 eV, or by 0.3 for an early metal's d and 0.7 for a metal's p."}, "notes": ["Our DFT code projects the states on free atoms' orbitals, made orthogonal by Löwdin's method, and our own script averages over energy, so counts and shares are approximate.", "A shell's centre is the mean energy of the middle 80% of its filled states, over all its element's atoms, and its marks are the means around their 10% and 90% points. Its count includes its share of the bonds, so a formally empty shell has one too.", "Energies are from the valence-band top, and states are counted down to −12 eV, or −17 for Ge 4s, Ge 4p and Se 4p. A shell may have gaps between its marks, so its centre is a mean and needn't be a level. Weight in a distant band can pull a mark far out, and the centre too.", "The shares of the highest filled and the lowest empty state are means over any states that are degenerate with them. Those within 0.3 eV can differ, since a flatter band nearby can outweigh that state.", "The rest of the states lies in shells that aren't named, such as most elements' outer s, or in no orbital, as between the atoms. Most metals' empty p shells aren't projected on, so their neighbours' counts and shares take in part of that weight.", "These states are calculated without spin–orbit coupling, which would split Se 4p.", "The remaining notes are on the crystal's structure and ground state.", "r²SCAN can choose the wrong magnetic order, or give one to a crystal that really has none."], "caution": "The crystal's structure or ground state is in some doubt; see the notes after the results.", "values": {"filled_shells": {"Cu 3d": {"electrons_per_atom": 9.7, "centre_eV": -2.07, "lower_mark_eV": -3.8, "upper_mark_eV": -0.9}, "Co 3d": {"electrons_per_atom": 7.5, "centre_eV": -2.78, "lower_mark_eV": -4.8, "upper_mark_eV": -1.0}, "Ge 4s": {"electrons_per_atom": 1.4, "centre_eV": -9.9, "lower_mark_eV": -14.8, "upper_mark_eV": -5.1}, "Ge 4p": {"electrons_per_atom": 2.2, "centre_eV": null, "lower_mark_eV": null, "upper_mark_eV": -1.8}, "Se 4p": {"electrons_per_atom": 4.7, "centre_eV": -3.85, "lower_mark_eV": -6.0, "upper_mark_eV": -1.0}}, "shares_within_0.3_eV_of_the_valence_band_top_percent": {"Se 4p": 47, "Cu 3d": 33, "Co 3d": 15, "Ge 4p": 1, "the rest": 4}, "shares_within_0.3_eV_of_the_conduction_band_bottom_percent": {"Co 3d": 47, "Se 4p": 26, "Ge 4s": 9, "Cu 3d": 6, "Ge 4p": 2, "the rest": 10}, "shares_of_the_highest_filled_state_percent": {"Se 4p": 55, "Cu 3d": 33, "Co 3d": 7, "Ge 4p": 1, "the rest": 3}, "shares_of_the_lowest_empty_state_percent": {"Se 4p": 43, "Ge 4s": 21, "Co 3d": 15, "Cu 3d": 10, "Ge 4p": 1, "the rest": 11}}, "structure": {"cell": {"a": 5.55, "c": 11.062}, "sites": [["Cu", "2a", 0, 0, 0], ["Cu", "2c", 0, 0.5, 0.25], ["Co", "2b", 0, 0, 0.5], ["Ge", "2d", 0, 0.5, 0.75], ["Se", "8g", 0.2492, 0.2502, 0.3769]], "relaxed_in": "r²SCAN", "starting_structure": "a calculated one from the Materials Project"}, "ground_state": {"method": "r²SCAN", "program": "our DFT code", "energy_above_hull_meV_per_atom": 2, "magnetic_order": "antiferromagnetic"}, "notes_on_the_results": {"notes": ["Part of Ge 4p lies far down, among the s bands, which pull its lower mark down to −13.9 eV, and can pull its centre too, which comes out at −6.06 eV, so neither is given as a value.", "The remaining notes are on the crystal's structure and ground state.", "Without a U, the gap in r²SCAN of a compound with moments on an open d shell can be several times too narrow."]}, "run_times": {"this_property": ["Our DFT code, r²SCAN single point with density of states (16 atoms, 90 k-points, 594-point k-mesh for the density of states, spin-polarised): 4.4 min on 16 vCPUs (AMD EPYC)."]}}